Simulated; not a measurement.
{"formula": "Rb2NiBr5", "space_group": "I4mm", "property": "refractive index and optical absorption", "method": {"name": "r²SCAN+U+rVV10 by independent particles, moved to HSE06's gap, without excitons, local fields, phonons or spin–orbit coupling", "program": "dft", "known_error": "We have no test on magnets, and in our tests on 54 other crystals with direct gaps over 1.2 eV, it missed the refractive index measured below the gap by 3% on average."}, "notes": ["HSE06 can hold up moments and open a false gap in a compound that is really a metal, as many with one d electron or a mixed valence are.", "The onsets share the error of HSE06's gap. In our tests on 44 magnetic insulators of 3d metals, HSE06 missed the measured gap, mostly an edge of absorption, by 0.7 eV on average, and was usually too wide.", "Coordinates of k are in the reciprocal axes of the conventional cell.", "The remaining notes are on the crystal's structure and ground state.", "In our tests on five chlorides and bromides, the gap in r²SCAN with a U was up to 1.5 eV too narrow.", "r²SCAN+U+rVV10 can choose the wrong magnetic order, or give one to a crystal that really has none."], "caution": "Some of these results are doubtful; see the notes after them.", "structure": {"cell": {"a": 7.499, "c": 9.392}, "sites": [["Rb", "4b", 0, 0.5, 0], ["Ni", "2a", 0, 0, 0.2144], ["Br", "2a", 0, 0, 0.9543], ["Br", "8c", 0.2249, 0.2249, 0.2523]], "relaxed_in": "r²SCAN+U+rVV10 (U = 2.4 eV on Ni)", "starting_structure": "a calculated one from the Open Quantum Materials Database"}, "values": {"refractive_index_at_long_wavelengths": 2.81, "electronic_permittivity": 7.91, "refractive_index_at_589_nm": 1.22, "refractive_index_at_589_nm_by_polarisation": {"across c": 0.99, "along c": 1.58}, "birefringence_at_long_wavelengths": 0.956, "birefringence_at_589_nm": 0.592, "abbe_number": null, "onset_of_direct_absorption_at_1_per_μm_eV": 0.76, "onset_above_band_gap_eV": 0.03, "onset_of_direct_absorption_at_10_per_μm_eV": 0.9, "direct_absorption_at_589_nm_per_μm": 3.8, "efficiency_of_an_ideal_solar_cell_0.5_μm_thick_by_direct_absorption_percent": 23.5}, "ground_state": {"method": "r²SCAN+U+rVV10", "program": "dft", "energy_above_hull_meV_per_atom": 90, "magnetic_order": "ferromagnetic"}, "notes_on_the_results": {"notes": ["Every transition is moved up by 0.42 eV, which makes the least direct gap 0.76 eV, as in HSE06. The band gap in HSE06 is 0.73 eV, and without phonons nothing is absorbed between the two.", "The transition across r²SCAN+U+rVV10's least direct gap, at the zone-boundary point k = (0.5, 0.5, 0), is weak: its Kane energy 2|p|²/m is 0.41 eV, as a mean over polarisations (0.62 across c and 0.00 along c). No transition at that point up to 3.0 eV higher has a mean Kane energy of 1 eV.", "Some polarisation reaches 1 per μm at 0.76 eV, and at 0.89 eV all of them do, a spread of 0.13 eV. By axis, it is first reached at 0.76 eV across c and 0.89 eV along c.", "Up to 8 eV, the mean ε₂, smoothed by 0.1 eV, has peaks of 13 at 1.0 eV, 2.0 at 3.5 eV and 1.1 at 4.9 eV.", "Light of 589 nm lies above the direct gap, so the index there is the real part of a complex one, which we haven't tested and which can change fast with the wavelength. The mean index rises by 0.9032 from 656 to 486 nm, for an Abbe number of 0.3, which doesn't count, since the crystal absorbs at or near those wavelengths.", "Sunlight (AM1.5G) offers 59.1 mA/cm² above the band gap of 0.73 eV, of which a film 500 nm thick on a mirror, with no reflection at its front, absorbs 56.8. With only the radiative loss of a perfect absorber with that gap, a film's efficiency would be 23.5%. That is as uncertain as the absorption near the edge.", "The shift exceeds the gap that it corrects, so the strength of the absorption near the edge is uncertain. Where that absorption is strong, the index is uncertain too, even at long wavelengths. In a magnet one shift for all transitions is crude, and those within an ion's own shell, which colour many such crystals, are missing."]}, "run_times": {"this_property": ["HSE06 single point with band energies, 3 runs (8 atoms, 3×3×3 k-mesh, spin-polarised): from 39 s to 50 s (both of those: bands at 9 k-points) on 16 vCPUs (Intel Xeon), summing to 2.3 min.", "PBEsol+U single point, 2 runs (8 atoms, 2×2×2 k-mesh, spin-polarised): 6 to 7 s each on 4 vCPUs (Intel Xeon).", "PBEsol+U search for the lowest filling of the orbitals (8 atoms, 2×2×2 k-mesh, spin-polarised, light settings): 5 s on 4 vCPUs (Intel Xeon).", "r²SCAN+U+rVV10 single point with independent-particle optics (8 atoms, 256 k-points, 87 bands, k·p interpolation between the k-points, spin-polarised): 28 s on 16 vCPUs (AMD EPYC).", "r²SCAN+U+rVV10 single point with independent-particle optics (8 atoms, 256 k-points, 1 k-point for the optics, 17 empty bands, spin-polarised): 48 s on 16 vCPUs (Intel Xeon).", "Together these used 58 vCPU-minutes."]}}